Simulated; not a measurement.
{"reaction": "Cu(hfac)(vtms) → Cu(hfac) + SiMe3(vinyl)", "what": "Loss of vtms from (hexafluoroacetylacetonato)(vinyltrimethylsilane)copper as a neutral molecule, in the gas", "ligands": {"hfac": "hexafluoroacetylacetonato", "vtms": "vinyltrimethylsilane"}, "about": "Each species is calculated as one uncharged molecule in vacuum, in its lowest form found, whatever its form in a real solid, liquid or vapour. Molecules are chosen to fill series, and some have never been made.", "series": ["Loss of L from Cu(hfac)L as a neutral molecule, in the gas", "Loss of vtms from Cu(vtms)Z as a neutral molecule, in the gas"], "method": {"program": "The DFT code, in Gaussian basis sets, with all electrons and scalar relativity (X2C).", "structures": "Shapes, conformers and spins were searched with the learned potential OrbMol-v2. The lowest few of each spin were then relaxed in PBE0-D3(BJ), which also gave the harmonic vibrations. That used x2c-TZVPPall on C and H, and the energies' basis on other atoms.", "energies": "Single points on those structures, each with a search for lower electronic states, in x2c-TZVPPall (quadruple zeta from K on) with added diffuse functions, and with no counterpoise correction. Open shells are unrestricted, and so is a singlet where that lowers it. Each species has the spin that is lowest in ωB97M-V, which is the main method. ωB97M(2) is a double hybrid. Its second-order term can fail badly for a partly filled d shell, above all in the first row.", "CCSD(T)": "On restricted Hartree–Fock orbitals, in x2c-TZVPPall, plus MP2's change on going to x2c-QZVPPall with added diffuse functions. Hf to Hg instead have cc-pwCVTZ-PP and cc-pwCVQZ-PP, with core potentials. The valence is correlated, with any shells just under it, and the rest is frozen. It isn't extrapolated to a complete basis.", "thermal_terms": "An ideal gas at 1 bar, of rigid rotors with PBE0-D3(BJ)'s unscaled harmonic vibrations. The entropy of modes under about 100 cm⁻¹ is damped by Grimme's formula. Only one conformer counts, so entropies and free energies of floppy molecules are rough. All the methods share these terms, and the spin–orbit shift.", "charges_and_bond_orders": "Intrinsic charges and spin populations come from the DFT code's own form of intrinsic atomic orbitals, and bond orders are Wiberg–Mayer indices in similar orbitals.", "spin_orbit_coupling": "Only degenerate radicals' first-order lowering is counted, from their PBE0 orbitals, or for a free atom from the DFT code's built-in PBE atom."}, "check_against_measurements": "On 25 measured binding enthalpies of neutral ligands (mostly CO on transition metals, and amines and ethers on group 13), ωB97M-V is off by a mean of 13 kJ/mol (12%), and misses the marks that were set beforehand. Its changes between like molecules are 52% off, and 23 of the 27 clear ones have the right sign. The other methods' mean errors are PBE0-D3(BJ) 14% (a miss), r²SCAN-D4 17% (a miss), ωB97M(2) 27% (a miss), CCSD(T) 9.9% on 18. CCSD(T)'s leaves out 2 cases with a free Cu atom or opposed spins, withheld by a rule made after this check showed that such values can be far off.", "check_of_the_search": "Of 139 random reactions that were searched again, with 2.5 times the effort and other random starts, 0 of 263 species and 2 of 32 saddles came out over 4 kJ/mol lower. The largest fall in a barrier was 41 kJ/mol (13%). The reaction enthalpies moved by a mean of 0.1 kJ/mol (0.04%). That leaves out 1 whose repeat hadn't ended.", "products_less_reactants": {"enthalpy_at_298_K_kJ_per_mol": {"ωB97M-V": 167.4, "PBE0-D3(BJ)": 181.5, "r²SCAN-D4": 215.2, "ωB97M(2)": 195.9, "CCSD(T)": 189.1}, "agreement": "The 5 values agree on its sign. They span 48 kJ/mol, or 29% of ωB97M-V's.", "its_parts_kJ_per_mol": {"ωB97M-V electronic energy": 173.6, "spin–orbit shift": 0.0, "PBE0-D3(BJ) zero-point energy": -5.9, "heating to 298 K": -0.3}, "PBE0-D3(BJ)_entropy_at_298_K_J_per_mol_K": 186, "ωB97M-V_Gibbs_energy_at_1_bar_kJ_per_mol": {"298 K": 112, "500 K": 71, "700 K": 31}, "D3(BJ)_dispersion's_part_of_PBE0's_value_kJ_per_mol": 18.1}, "the_broken_bond_in_PBE0-D3(BJ)": {"ligand": "vtms", "binds": "by 2 of its 2 possible donor atoms", "distances_Å": {"Cu–C": [1.976, 1.983]}, "sum_of_those_bonds'_orders": 0.77, "ligand's_intrinsic_charge_e": -0.16, "ligand's_Bader_charge_e": -0.01, "electronic_energy_to_part_the_unrelaxed_fragments_kJ_per_mol": 220, "their_relaxation_afterwards_kJ_per_mol": {"the rest": -12, "the ligand": -20}}, "ceilings_on_the_rate": {"method": "A rough ceiling, as no path was searched: the equilibrium constant, times the rate at which the two products would rejoin if every collision of hard spheres 5 Å across did so, and at most kT/h. A barrier to rejoining, a change of spin or the need to line up makes the real rate lower, perhaps by powers of ten. It's the forward rate alone, in the high-pressure limit, so a small molecule at a reactor's pressure can be far slower, and a surface far faster. The rates aren't checked against measurements, and an error of 10 kJ/mol changes one 8-fold at 300 °C. The methods share their entropies, whose error can be tenfold too, and isn't in the spread.", "200 °C": {"log10_of_the_rate_per_s": {"ωB97M-V": 1.2, "PBE0-D3(BJ)": -0.4, "r²SCAN-D4": -4.1, "ωB97M(2)": -2.0, "CCSD(T)": -1.2}, "spread_across_methods_in_powers_of_ten": 5.3, "in_ωB97M-V": {"set_by": "the products' parting", "ΔH_kJ_per_mol": 165, "log10_of_the_prefactor_of_exp(−ΔH/RT)_per_s": 19.4}}, "300 °C": {"log10_of_the_rate_per_s": {"ωB97M-V": 4.4, "PBE0-D3(BJ)": 3.1, "r²SCAN-D4": 0.1, "ωB97M(2)": 1.8, "CCSD(T)": 2.5}, "spread_across_methods_in_powers_of_ten": 4.4, "in_ωB97M-V": {"set_by": "the products' parting", "ΔH_kJ_per_mol": 164, "log10_of_the_prefactor_of_exp(−ΔH/RT)_per_s": 19.3}}, "400 °C": {"log10_of_the_rate_per_s": {"ωB97M-V": 6.7, "PBE0-D3(BJ)": 5.6, "r²SCAN-D4": 3.0, "ωB97M(2)": 4.5, "CCSD(T)": 5.0}, "spread_across_methods_in_powers_of_ten": 3.7, "in_ωB97M-V": {"set_by": "the products' parting", "ΔH_kJ_per_mol": 162, "log10_of_the_prefactor_of_exp(−ΔH/RT)_per_s": 19.3}}}, "species": [{"species": "Cu(hfac)(vtms)", "name": "(hexafluoroacetylacetonato)(vinyltrimethylsilane)copper", "formula": "C10H13CuF6O2Si", "spin": "singlet", "starts_relaxed": {"by the learned potential": 48, "by DFT, until clearly higher": 3}, "in_PBE0-D3(BJ)": {"bonds_to_the_centre": [{"ligand": "hfac", "count": 1, "binds": "by 2 of its 2 possible donor atoms", "distances_Å": {"Cu–O": [1.941, 1.942]}, "sum_of_those_bonds'_orders": 0.42, "ligand's_intrinsic_charge_e": -0.75}, {"ligand": "vtms", "count": 1, "binds": "by 2 of its 2 possible donor atoms", "distances_Å": {"Cu–C": [1.976, 1.983]}, "sum_of_those_bonds'_orders": 0.77, "ligand's_intrinsic_charge_e": -0.16}], "angles_degrees": {"O–Cu–O": [95], "O–Cu–vtms": [132, 133]}, "centre's_charge_e": {"intrinsic": 0.91, "Bader": 0.77}, "dipole_moment_D": 3.47, "highest_filled_level_eV": -7.38, "orbital_gap_eV": 4.94, "zero_point_energy_kJ_per_mol": 584.6, "entropy_at_298_K_J_per_mol_K": 683, "strongest_harmonic_infrared_bands_[cm⁻¹,km/mol]": [[1194, 481], [1236, 514], [1281, 469], [1548, 248], [1704, 466]], "atoms_Å": "Cu 0.000 0.000 0.000; F -3.496 2.196 2.062; C -3.398 2.375 0.744; F -3.706 3.646 0.481; F -4.311 1.604 0.154; C -1.988 1.988 0.263; O -1.698 0.796 0.500; C -1.212 2.963 -0.362; C 0.075 2.701 -0.823; C 0.856 3.840 -1.501; F 1.967 4.107 -0.811; F 1.216 3.476 -2.733; F 0.154 4.969 -1.597; O 0.722 1.632 -0.766; H -1.621 3.950 -0.492; C 0.064 -1.924 0.444; C 1.251 -1.530 -0.154; Si 1.674 -1.745 -1.978; C 2.953 -0.466 -2.437; C 2.355 -3.474 -2.213; C 0.116 -1.529 -2.995; H -0.734 -2.382 -0.133; H -0.020 -2.045 1.521; H 2.081 -1.306 0.518; H 2.571 0.542 -2.269; H 3.232 -0.557 -3.489; H 3.861 -0.588 -1.842; H 1.614 -4.229 -1.940; H 3.242 -3.636 -1.595; H 2.639 -3.640 -3.255; H -0.263 -0.506 -2.929; H 0.323 -1.735 -4.048; H -0.678 -2.208 -2.679"}}, {"species": "Cu(hfac)", "name": "(hexafluoroacetylacetonato)copper", "formula": "C5HCuF6O2", "spin": "singlet", "spins_tried": ["singlet", "triplet"], "starts_relaxed": {"by the learned potential": 30, "by DFT, until clearly higher": 4}, "in_PBE0-D3(BJ)": {"bonds_to_the_centre": [{"ligand": "hfac", "count": 1, "binds": "by 2 of its 2 possible donor atoms", "distances_Å": {"Cu–O": [1.897, 1.897]}, "sum_of_those_bonds'_orders": 0.55, "ligand's_intrinsic_charge_e": -0.76}], "angles_degrees": {"O–Cu–O": [110]}, "centre's_charge_e": {"intrinsic": 0.76, "Bader": 0.74}, "dipole_moment_D": 2.57, "highest_filled_level_eV": -7.0, "orbital_gap_eV": 4.3, "zero_point_energy_kJ_per_mol": 176.5, "entropy_at_298_K_J_per_mol_K": 475, "strongest_harmonic_infrared_bands_[cm⁻¹,km/mol]": [[1197, 508], [1225, 279], [1237, 415], [1288, 374], [1522, 434]], "atoms_Å": "Cu 0.000 0.000 0.000; F -2.976 2.127 3.443; C -1.777 1.558 3.316; F -1.729 0.519 4.149; F -0.861 2.445 3.707; C -1.475 1.092 1.879; O -0.338 0.563 1.779; C -2.459 1.305 0.907; C -2.400 0.966 -0.449; C -3.621 1.309 -1.325; F -4.114 0.197 -1.870; F -3.256 2.127 -2.312; F -4.604 1.901 -0.646; O -1.486 0.406 -1.107; H -3.364 1.785 1.241"}}, {"species": "SiMe3(vinyl)", "name": "vinyltrimethylsilane", "formula": "C5H12Si", "smiles": "C=C[Si](C)(C)C", "spin": "singlet"}], "run_times": ["search over shapes, conformers and spins, with the learned potential OrbMol-v2, 3 runs (15 to 33 atoms): 61 to 285 s each on 4 vCPUs (AMD EPYC).", "PBE0-D3(BJ) relaxations and vibrations, in the DFT code (33 atoms): 640 s on 16 vCPUs (AMD EPYC).", "single points in four functionals, with PBE0's charges and bond orders, in the DFT code (33 atoms): 204 s on 16 vCPUs (AMD EPYC).", "PBE0-D3(BJ) relaxations and vibrations, in the DFT code, 2 runs (15 to 18 atoms): 46 to 491 s each on 8 vCPUs (AMD EPYC).", "single points in four functionals, with PBE0's charges and bond orders, in the DFT code, 2 runs (15 to 18 atoms): 44 to 517 s each on 8 vCPUs (AMD EPYC).", "CCSD(T) in a triple-zeta basis, and MP2 in a quadruple-zeta one, in the DFT code (33 atoms): 188 s on one H200.", "CCSD(T) in a triple-zeta basis, and MP2 in a quadruple-zeta one, in the DFT code (15 atoms): 38 s on one H100.", "CCSD(T) in a triple-zeta basis, and MP2 in a quadruple-zeta one, in the DFT code (18 atoms): 98 s on 16 vCPUs (AMD EPYC).", "PBE0-D3(BJ) single points of the two unrelaxed fragments, in the DFT code (15 atoms): 25 s on 16 vCPUs (AMD EPYC)."]}